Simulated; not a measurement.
{"formula": "LaRh", "space_group": "P6_3/mmc", "property": "orbital make-up of the electronic states", "method": {"name": "r²SCAN, with Löwdin's projections of the states", "program": "our DFT code", "known_error": "In our tests on 61 crystals, our DFT code and VASP agreed within 0.05 eV on a centre and 1 point on a share nine times in ten, but another choice of orbitals often changes a share by 10 to 60% of itself, and typically moves a centre by 0.1 eV, or by 0.3 for an early metal's d and 0.7 for a metal's p."}, "notes": ["Our DFT code projects the states on free atoms' orbitals, made orthogonal by Löwdin's method, and our own script averages over energy, so counts and shares are approximate.", "A shell's centre is the mean energy of the middle 80% of its filled states, over all its element's atoms, and its marks are the means around their 10% and 90% points. Its count includes its share of the bonds, so a formally empty shell has one too.", "Energies are from the Fermi level, and states are counted down to −12 eV, or −17 for La 5d. A shell may have gaps between its marks, so its centre is a mean and needn't be a level. Weight in a distant band can pull a mark far out, and the centre too.", "Densities of states are of both spins, and are converged to about 5%, except beside narrow peaks and in dips. Those at the Fermi level are averaged over about 0.1 eV, so beside a steep edge they take in its tail.", "The rest of the states lies in shells that aren't named, such as most elements' outer s, or in no orbital, as between the atoms. Most metals' empty p shells aren't projected on, so their neighbours' counts and shares take in part of that weight.", "The d shell of La is wide enough to take in part of the neighbours' states, so its weight in the filled states and at the Fermi level can be too high.", "The f shell of La is empty in the free atom, so its count is mixed in from other states, and its weight in the filled states and at the Fermi level depends much on the projection."], "structure": {"cell": {"a": 4.406, "c": 5.893}, "sites": [["La", "2c", "1/3", "2/3", 0.25], ["Rh", "2a", 0, 0, 0]], "relaxed_in": "r²SCAN", "starting_structure": "a calculated one from the Alexandria database"}, "values": {"filled_shells": {"La 5d": {"electrons_per_atom": 2.1, "centre_eV": -2.29, "lower_mark_eV": -3.5, "upper_mark_eV": -0.7}, "La 4f": {"electrons_per_atom": 0.2, "centre_eV": -2.06, "lower_mark_eV": -3.0, "upper_mark_eV": -0.9}, "Rh 4d": {"electrons_per_atom": 8.4, "centre_eV": -2.33, "lower_mark_eV": -3.2, "upper_mark_eV": -1.4}}, "states_at_the_fermi_level_per_eV_per_atom": 0.32, "mean_states_per_eV_per_atom_in_ranges_from_the_fermi_level": {"−1.5 to 0 eV": 0.79, "−0.3 to 0 eV": 0.27, "0 to 0.3 eV": 0.38, "0 to 1.5 eV": 0.68}, "shares_at_the_fermi_level_percent": {"La 5d": 58, "Rh 4d": 11, "La 4f": 5, "the rest": 26}, "states_at_the_fermi_level_per_eV_per_atom_of_its_element": {"La 5d": 0.37, "La 4f": 0.031, "Rh 4d": 0.073}}, "ground_state": {"method": "r²SCAN", "program": "our DFT code", "energy_above_hull_meV_per_atom": 0, "magnetic_order": "none"}, "notes_on_the_results": {"notes": ["Within 1.5 eV of the Fermi level the density of states, per eV and atom and averaged over about 0.1 eV, is highest (2.38) at −1.40 eV. Within 1.5 eV of the Fermi level it is lowest (0.24) at −0.30 eV."]}, "run_times": {"this_property": ["Our DFT code, r²SCAN single point with density of states (4 atoms, 486 k-points, 3,179-point k-mesh for the density of states): 17 s on 4 vCPUs (AMD EPYC)."]}}